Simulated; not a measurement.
{"formula": "InSb", "space_group": "P6_3mc", "property": "point defect", "of": {"defect": "Mg on In's site"}, "method": {"name": "r²SCAN+rVV10 supercell at one k-point, searched from several starting structures in PBEsol, corrected for its size, and set against HSE06's band edges", "program": "VASP 6.6.1, with our DFT code for the band edges and the permittivity, and pydefect 0.10.1 for the correction", "known_error": "Twenty-four acceptors' levels were 0.26 eV from measured ones on average, and mostly too deep; formation energies were 0.5 eV off for Schottky and Frenkel pairs, nearly all in halides, and a like calculation of neutral oxygen vacancies was 0.8 eV off."}, "notes": ["Only the nearest neighbours are listed, so longer bonds may be left out.", "The remaining notes are on the crystal's structure and ground state.", "A real form can lie above another if it is made at high pressure or temperature. DFT can also misrank two forms, as r²SCAN puts rutile above anatase, and hcp Co above bcc.", "With spin–orbit coupling a gap in r²SCAN+rVV10 is usually too narrow, so it needn't be nearer the real one than the gap without."], "caution": "Some of these results are doubtful; see the notes after them.", "structure": {"cell": {"a": 4.597, "c": 7.575}, "sites": [["In", "2b", "1/3", "2/3", 0], ["Sb", "2b", "1/3", "2/3", 0.3737]], "relaxed_in": "r²SCAN+rVV10", "starting_structure": "a calculated one from the Materials Project"}, "values": {"host_band_gap_eV": 0.37, "stable_charges": [0, -1], "transition_levels": [{"charges": "0/-1", "above_valence_band_eV": 0.03, "below_conduction_band_eV": 0.34, "kind": "shallow acceptor"}], "formation_energy_with_fermi_level_at_valence_band_top_eV": {"0": 0.49, "-1": 0.52}, "formation_energy_with_fermi_level_in_mid_gap_eV": 0.34, "growth_for_these_energies": {"favours_the_defect": "most", "chemical_potentials_from_elements_at_0_K_eV": {"Mg": -0.82, "In": -0.39}, "in_equilibrium_with": ["elemental Sb", "solid Mg₃Sb₂ from the Materials Project"]}}, "measured": ["Measured on InSb (F-43m): defect level above the valence band 0.0099 eV (for Mg, acceptor)."], "ground_state": {"method": "r²SCAN+rVV10", "program": "our DFT code", "energy_above_hull_meV_per_atom": 9, "magnetic_order": "none"}, "notes_on_the_results": {"notes": ["Charges from +1 to −1 were calculated, in a supercell of 48 atoms whose images lie 11.9 Å apart. There, at one mean-value k-point, away from Γ, VASP relaxed six defect structures with PBEsol, and then, with r²SCAN+rVV10, the best at each charge that the defect held. A relaxation stops, often at its first step in the second functional, once it is predicted to gain under 4 meV more in the first or 8 meV in the second, and that gain is counted. One that runs out of steps may have up to 50 meV left. The size correction (after Kumagai and Oba) uses a static permittivity of 14.0 to 15.3 by axis, from our DFT code's perturbation theory with r²SCAN. That functional gives this crystal a direct gap of only 0.14 eV, so the permittivity is a rough one, from a coarse k-mesh that avoids the points of high symmetry.", "Aligned by the mean electrostatic potential, HSE06's valence-band top lies 0.12 eV below r²SCAN+rVV10's, and its conduction-band bottom 0.11 eV above r²SCAN+rVV10's, whose gap is 0.13 eV with the supercell's settings. Spin–orbit coupling is left out, and may narrow that gap by up to a few tenths of an eV. Unless it is said below, a deep level stays put while those edges move, so its depth changes by that edge's shift.", "The level (0/−1) is shallow: no deeper state of its hole was found by a search that began in PBEsol, and a hydrogen-like model with a calculated band mass of 0.44 free-electron masses binds it by roughly 0.029 eV.", "At a charge of −1, it has 4 Sb at 2.78 Å, where In had 4 Sb at 2.82 Å.", "The remaining notes are on the crystal's structure and ground state.", "The crystal lies 9 meV per atom above another structure of this formula, a measured one (COD 9008853) in space group F-43m.", "In r²SCAN+rVV10, a gap as narrow as this crystal's is often half the real one, or less."]}, "run_times": {"this_property": ["Our DFT code, r²SCAN single point, 2 runs (4 atoms): 12 s (75 k-points) and 14 s (320 k-points) on 4 vCPUs (Intel Xeon).", "Our DFT code, r²SCAN single point with band energies, 3 runs (4 atoms, 196 k-points): from 5 s (bands at 4 k-points) to 25 s (bands at 90 k-points) on 4 vCPUs, summing to 43 s.", "Our DFT code, HSE06 single point (4 atoms, 144 k-points): 15 s on 16 vCPUs (AMD EPYC).", "Our DFT code, HSE06 single point with band energies, 2 runs (4 atoms, 144 k-points, bands at 3 k-points): 29 to 39 s each on 16 vCPUs.", "Our DFT code, r²SCAN DFPT permittivity and Born charges with their ground state (4 atoms, 75 k-points): 98 s on 4 vCPUs (AMD EPYC).", "Our DFT code, r²SCAN DFPT Γ-point phonons with their ground state (4 atoms, 75 k-points): 3.7 min on 4 vCPUs (AMD EPYC).", "pydefect, finite-size charge corrections, 5 runs: 2 s each on 4 vCPUs (AMD EPYC), summing to 10 s.", "Its runs, timed or not, include those on the perfect crystal, and any on an element, but not those behind its hull of competing phases."]}}